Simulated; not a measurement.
{"formula": "AlSbO4", "space_group": "I4_1md", "property": "piezoelectric response", "method": {"name": "r²SCAN, from the Berry phases and stresses of strained cells, the Born charges and the vibrations at Γ, at 0 K", "program": "dft", "known_error": "In our tests of r²SCAN on three crystals like wurtzite, d₃₃ was 2 to 20% from the measured one, and a soft crystal's coefficients, or those whose electrons' and atoms' parts largely cancel, can be much further off."}, "notes": ["The coefficients are the independent ones of one domain, in Voigt's notation, with x along a and y in the plane of a and b. e is for a held strain, and d for a free crystal. Both change sign in the inverted crystal.", "The values leave out spin–orbit coupling.", "The remaining notes are on the crystal's structure and ground state.", "The gap in r²SCAN is typically 20 to 30% too narrow, by our tests."], "caution": "Some of these results are doubtful; see the notes after them.", "structure": {"cell": {"a": 6.418, "c": 5.952}, "sites": [["Al", "4a", 0, 0, 0], ["Sb", "4a", 0, 0, 0.4858], ["O", "8b", 0, 0.1903, 0.75], ["O", "8b", 0, 0.1986, 0.2375]], "relaxed_in": "r²SCAN", "starting_structure": "a calculated one from the Open Quantum Materials Database"}, "values": {"largest_longitudinal_e_C_per_m2": 0.02, "largest_longitudinal_d_pC_per_N": 0.1, "largest_shear_d_pC_per_N": 0.3, "size_of_hydrostatic_d_pC_per_N": 0.1, "largest_longitudinal_g_mV_m_per_N": 1.6, "largest_thickness_coupling_k2_percent": 0.0, "largest_shear_thickness_coupling_k2_percent": 0.0, "largest_clamped_film_e31f_C_per_m2": 0.05, "largest_harvesting_figure_GPa": 0.04, "e_C_per_m2": {"e15": -0.04, "e31": 0.05, "e33": -0.02}, "d_pC_per_N": {"d15": -0.3, "d31": 0.1, "d33": -0.1}, "elastic_constants_GPa": {"C11": 463, "C12": 18.4, "C13": 144, "C33": 492, "C44": 139, "C66": 63.0}}, "ground_state": {"method": "r²SCAN", "program": "dft", "energy_above_hull_meV_per_atom": 0, "magnetic_order": "none"}, "notes_on_the_results": {"notes": ["The longitudinal e is largest in size along c, at −0.02 C/m². Of that, −0.11 comes from the electrons with the atoms held, and +0.09 from the atoms' shifts, to which the vibration at 526 cm⁻¹ (59% O and 37% Al, by kinetic energy) gives +0.38.", "A plate's most nearly longitudinal thickness vibration has a coupling k² of under 0.1%, however the plate is cut. A shear thickness vibration's k² is under 0.1% in any cut.", "In a film that its substrate holds in the plane, the transverse coefficient e₃₁,f, which is the charge on its faces for a stretch in the plane, is up to 0.05 C/m² in size, with the film's normal along c. With that normal, e₃₁,f is +0.05 C/m² for any stretch in the plane. Of the +0.05, +0.03 comes from the electrons with the atoms held, and +0.02 from the atoms' shifts. The harvesting figure e₃₁,f²/ε is under 0.1 GPa.", "In size, the largest longitudinal d is 0.1 pC/N, along c. The largest voltage coefficient g of a plate with electrodes on its faces, which is d over the free crystal's permittivity, both along its normal, is 1.6 mV m/N, along c. The largest shear coefficient of any cut is 0.3 pC/N in size, with the field along any direction normal to c, and the shear in a plane that contains the field. The hydrostatic coefficient, which is the polarisation that an equal pressure on all sides gives, is 0.1 pC/N in size. For a field along the polar axis, in whichever sense gives the larger result, the least of the three principal strain coefficients is −0.1 pC/N. That is no further from zero than its error of 0.8 pC/N, so its sign isn't settled.", "No total e here reaches 0.1 C/m², and two programs' values can differ by 0.02 C/m², so e and the figures that follow from it are rough."]}, "run_times": {"this_property": ["r²SCAN DFPT Γ-point phonons, permittivity and Born charges with their ground state (12 atoms, 5×5×5 k-mesh, further k-points of its own for the field's response): 29 s on 16 vCPUs (AMD EPYC).", "r²SCAN single point with Berry-phase polarisation, 5 runs (12 atoms, 5×5×5 k-mesh): 9 to 14 s each on 4 vCPUs (AMD EPYC), summing to 57 s.", "Together these used 12 vCPU-minutes."]}}